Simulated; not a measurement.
{"formula": "InBr", "space_group": "Cmcm", "property": "relaxed structure and ground state", "method": {"name": "r²SCAN0", "program": "dft", "in_general": "The crystal is relaxed with density functional theory in a plane-wave PAW code, using r²SCAN0, a hybrid of r²SCAN with a quarter of exact exchange, with spin. DFT starts from a learned potential's guess (PET-MAD or PET-OMat) where that lies near the starting structure, and from the starting structure too where the guess goes far. A few collinear magnetic orders are tried wherever a moment survives, and the relaxation keeps the starting symmetry unless such an order lowers it. All this is at 0 K, for perfectly ordered crystals, without zero-point energy, spin–orbit coupling, a Hubbard U or long-range dispersion forces. Here r²SCAN relaxes each crystal first and searches its magnetic orders. r²SCAN0 then relaxes it again on a coarser k-mesh, and its energy is corrected to the usual mesh by the change that r²SCAN shows between the two. In HSE06, where we tested it, that leaves an error of about 2 meV per atom in an insulator, and up to 20 in a metal. Where both functionals give a crystal no moments and a gap of over 0.15 eV, and r²SCAN shows that the coarser mesh displaces its structure, that is corrected in the same way."}, "structure": {"cell": {"a": 4.546, "b": 12.559, "c": 4.64}, "sites": [["In", "4c", 0, 0.1105, 0.25], ["Br", "4c", 0, 0.3468, 0.25]], "relaxed_in": "r²SCAN0", "starting_structure": "a measured one from the Crystallography Open Database", "before_relaxation": {"space_group": "Cmcm", "cell": {"a": 4.46, "b": 12.39, "c": 4.73}, "sites": [["In", "4c", 0, 0.114, 0.25], ["Br", "4c", 0, 0.34, 0.25]]}}, "values": {"volume_Å3_per_atom": 33.11, "density_g_per_cm3": 4.88, "formation_energy_eV_per_atom": -0.807, "band_gap_eV": 2.49, "least_direct_gap_eV": 2.84, "magnetic_order": "none"}, "measured": ["Measured at an unlisted temperature: a = 4.460 Å, b = 12.390 Å and c = 4.730 Å (Wyckoff, Crystal Structures, volume 1, 1963; COD 9008982). The relaxed volume is 1.4% larger. In the measured cell, the relaxed fractional coordinates put every atom within 0.09 Å of its measured place."], "notes_on_the_results": {"notes": ["Relaxed InBr: space group Cmcm, 4 atoms in the primitive cell, 33.11 Å³ per atom, 4.88 g/cm³", "Neighbours: In has 5 Br (1 at 2.97 and 4 at 3.29 Å) and 2 In at 3.62 Å. Br has 5 In (1 at 2.97 and 4 at 3.29 Å).", "The strongest bonds, judged by their lengths, form layers, and the shortest contact between those is In–In at 3.62 Å.", "Formation energy: −0.807 eV per atom, from tetragonal In (space group I4/mmm) and solid Br₂ (space group Cmce).", "Magnetism: no moments.", "r²SCAN had relaxed the crystal to 32.54 Å³ per atom.", "Band gap (r²SCAN0): 2.49 eV, indirect, from a point near k = (0.53, 0.08, 0) to a point near k = (0, 1, 0.35). The least direct gap is 2.84 eV, at a point near k = (0.46, 0, 0). On this structure r²SCAN's gap is 1.46 eV, and its least direct gap is 1.76 eV. Here k is in the reciprocal axes of the conventional cell."]}, "run_times": {"this_calculation": ["r²SCAN single point, 3 runs (4 atoms): from 2 s (36 k-points) to 10 s (64 k-points, spin-polarised) on 4 vCPUs, summing to 16 s.", "r²SCAN relaxation, 2 runs (4 atoms): 16 s (288 k-points, 5 steps) and 23 s (64 k-points, 8 steps) on 4 vCPUs.", "r²SCAN0 relaxation (4 atoms, 36 k-points, 6 steps): 38 s on 16 vCPUs (AMD EPYC).", "r²SCAN single point with band energies, 3 runs (4 atoms, 75 k-points): from 3 s (bands at 14 k-points) to 9 s (bands at 100 k-points) on 4 vCPUs, summing to 18 s.", "r²SCAN0 single point with band energies (4 atoms, 144 k-points, bands at 5 k-points): 33 s on 16 vCPUs (AMD EPYC).", "Together these used 24 vCPU-minutes."]}}